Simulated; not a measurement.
{"formula": "Sr2Ir3ZnGe4", "space_group": "P-4m2", "property": "Bader charges", "method": {"name": "r²SCAN, with Bader's analysis of the density", "program": "our DFT code", "known_error": "In our tests on over 100 crystals, our DFT code's and VASP's mean charges of an element differed by 0.01 e in the median, and by about 0.3 e at most, in perchlorates, where our DFT code's match a calculation with all the electrons."}, "notes": ["Sites are numbered by element in the order of the structure's list, and are given only where an element's atoms differ by 0.05 e or more.", "A Bader charge is not an oxidation state: in a salt it's usually smaller, and in an alloy it also counts how the atoms share the space.", "Our own script averages the atoms' charges, and gives any maximum of the density on a bond between two like atoms of a non-metal or metalloid to those atoms.", "Electrons between the atoms, as in an electride, count as an atom's unless the density has a maximum there.", "The values leave out spin–orbit coupling."], "values": {"mean_charges_e": {"Sr": 1.4, "Ir": -1.16, "Zn": 0.24, "Ge": 0.11}, "charges_of_unlike_sites_e": {"Ir1": -1.02, "Ir2": -1.23, "Ge1": 0.37, "Ge2": 0.36, "Ge3": -0.14}, "mean_basin_volumes_Å3": {"Sr": 17.3, "Ir": 24.4, "Zn": 15.0, "Ge": 17.2}}, "structure": {"cell": {"a": 4.308, "c": 10.317}, "sites": [["Sr", "2g", 0, 0.5, 0.2538], ["Ir", "1a", 0, 0, 0], ["Ir", "2g", 0, 0.5, 0.6226], ["Zn", "1b", 0.5, 0.5, 0], ["Ge", "1c", 0.5, 0.5, 0.5], ["Ge", "1d", 0, 0, 0.5], ["Ge", "2g", 0, 0.5, 0.8655]], "relaxed_in": "r²SCAN", "starting_structure": "a calculated one from the Alexandria database"}, "ground_state": {"method": "r²SCAN", "program": "our DFT code", "energy_above_hull_meV_per_atom": 106, "magnetic_order": "none"}, "run_times": {"this_property": ["Our DFT code, r²SCAN single point with Bader charges (10 atoms, 486 k-points): 44 s on 4 vCPUs (AMD EPYC)."]}}